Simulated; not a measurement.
{"formula": "YCo6Si6", "space_group": "P6/mmm", "property": "plasma frequency and Fermi velocity", "method": {"name": "r²SCAN", "program": "The DFT code and BoltzTraP2 26.3.1", "known_error": "In our tests on 28 metals, its plasma frequencies missed the measured ones by 13% in the median and were mostly too high, most of all in the magnets Fe and FeSn, at 1.7 and 2.6 times the measured."}, "notes": ["BoltzTraP2 interpolated the bands from 675 irreducible k-points. The sums over the Fermi surface are at 300 K, without spin–orbit coupling. The plasma frequency is Drude's, unscreened. All electrons are taken to have one mean free path λ, which isn't calculated. Correlations that make electrons heavier are left out.", "The remaining notes are on the crystal's structure and ground state.", "r²SCAN puts the magnetic metals Cr, Fe and Co too low in energy beside many of their compounds, so one that has been made can seem unstable, most of all where that element is among its competing phases."], "values": {"plasma_frequency_eV": 3.61, "rms_fermi_velocity_1e5_m_per_s": 4.61, "resistivity_times_mean_free_path_1e-16_ohm_m2": 18.6, "lowest_plasma_frequency_eV": 1.96, "highest_plasma_frequency_eV": 5.6, "resistivity_times_mean_free_path_along_best_axis_1e-16_ohm_m2": 8.0, "resistivity_times_mean_free_path_along_worst_axis_1e-16_ohm_m2": 55.3}, "structure": {"cell": {"a": 4.903, "c": 7.553}, "sites": [["Y", "1a", 0, 0, 0], ["Co", "6i", 0.5, 0, 0.2526], ["Si", "2c", "1/3", "2/3", 0], ["Si", "2d", "1/3", "2/3", 0.5], ["Si", "2e", 0, 0, 0.3491]], "relaxed_in": "r²SCAN", "starting_structure": "a guess, made by putting other elements into a known structure and scaling its cell"}, "ground_state": {"method": "r²SCAN", "program": "dft", "energy_above_hull_meV_per_atom": 168, "magnetic_order": "none"}, "notes_on_the_results": {"notes": ["The plasma frequency is 1.96 eV in the ab plane and 5.60 along c, with a root mean square of 3.61. On their own k-mesh, these sums have 0.28 states per eV and atom at the Fermi level.", "The resistivity times λ is 55.3 × 10⁻¹⁶ Ω m² in the ab plane and 8.00 along c, with a harmonic mean of 18.6."]}, "run_times": {"this_property": ["r²SCAN single point with band energies (13 atoms, 384 k-points, bands at 56 k-points): 14 s on 4 vCPUs (AMD EPYC).", "r²SCAN single point with band energies, 6 runs (13 atoms, 384 k-points): from 9 s (bands at 120 k-points) to 23 s (bands at 320 k-points) on 16 vCPUs (AMD EPYC), summing to 95 s.", "BoltzTraP2, band interpolation and Boltzmann transport, 4 runs (13 atoms): from 4 s (8 bands, 56 irreducible k-points) to 8 s (8 bands, 675 irreducible k-points) on 4 vCPUs (AMD EPYC), summing to 20 s.", "Together these used 28 vCPU-minutes."]}}